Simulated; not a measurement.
{"formula": "Ti5IrPd4", "space_group": "P4/mmm", "property": "Mössbauer parameters", "of": {"nucleus": "193Ir"}, "method": {"name": "r²SCAN", "program": "dft", "known_error": "These runs use the DFT code's usual PAW data, as the ground state did."}, "notes": ["The hyperfine field rests on the calculated magnetic order, leaves out its orbital and dipolar parts, which can be as large, and isn't given as a value. It has hardly been tested at this nucleus, and may be several times off.", "Spin–orbit coupling is left out, which can move the gradients at and beside Ir. In our tests it moved some heavy elements' by next to nothing, and Bi's in Bi₂Se₃ by over half.", "The gradients are those of the magnetic state, whose order, uneven filling of the orbitals or slight distortion can give a site a gradient or an asymmetry that the structure's symmetry forbids.", "The remaining notes are on the crystal's structure and ground state.", "r²SCAN can give a metal moments that are too large, or that the real one lacks, and can choose the wrong order."], "caution": "The crystal's structure or ground state is in some doubt; see the notes after the results.", "structure": {"cell": {"a": 2.853, "c": 18.879}, "sites": [["Ti", "1a", 0, 0, 0], ["Ti", "2g", 0, 0, 0.2021], ["Ti", "2g", 0, 0, 0.4063], ["Ir", "1d", 0.5, 0.5, 0.5], ["Pd", "2h", 0.5, 0.5, 0.1015], ["Pd", "2h", 0.5, 0.5, 0.3035]], "relaxed_in": "r²SCAN", "starting_structure": "a calculated one from the Alexandria database"}, "values": {"sites": {"Ir": {"isomer_shift_mm_per_s": 1.49, "quadrupole_splitting_mm_per_s": 1.11, "Vzz_1e21_V_per_m2": 7.19, "asymmetry": 0, "Vzz_axis": "along c", "contact_hyperfine_field_T": null}}}, "ground_state": {"method": "r²SCAN", "program": "dft", "energy_above_hull_meV_per_atom": 27, "magnetic_order": "antiferromagnetic", "kind_of_order_is_decided_in_this_method": false}, "notes_on_the_results": {"notes": ["The parameters are for atoms at rest. Velocities are for the γ ray of 73 keV. The splitting has the sign of eQVzz, for the ground level's tabulated quadrupole moment Q of +751 mb (Stone, IAEA, INDC(NDS)-0833, 2021).", "At Ir the calculation gives a contact hyperfine field of zero.", "By Löwdin's projections in the DFT code, Ir's d orbitals hold 7.96 electrons, and dxy + dx²−y² − (dxz + dyz)/2 − dz² is −0.02, with z along the axis of Vzz. These counts move charge from anions to cations, so they compare only between sites with like neighbours, and to about 0.03 electron. A positive imbalance makes Vzz more positive, but uneven p orbitals, which aren't counted, often outweigh it.", "The isomer shift is against Ir metal, from the density at the nucleus by a straight line that is fitted to the measured shifts of 7 sites. So few sites make the known error itself unsure, and five of them are complex ions, which we calculated in salts of our own choice.", "The remaining notes are on the crystal's structure and ground state.", "The magnetic order is undecided, since the lowest states are too close to rank with confidence."]}, "run_times": {"this_property": ["r²SCAN single point with electric field gradients (20 atoms, 648 k-points, spin-polarised): 88 s on 16 vCPUs (Intel Xeon).", "r²SCAN single point with electric field gradients on a coarser k-mesh as a check (20 atoms, 288 k-points, spin-polarised): 2.9 min on 4 vCPUs (Intel Xeon).", "r²SCAN single point (20 atoms, 288 k-points, spin-polarised): 78 s on 16 vCPUs (Intel Xeon).", "Together these used 56 vCPU-minutes."]}}